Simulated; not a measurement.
{"formula": "Na8SnSb4", "space_group": "Fd-3m", "property": "phonon spectrum", "method": {"name": "harmonic phonons by finite displacements in r²SCAN+rVV10", "program": "The DFT code for the forces and phonopy 4.13 for the interpolation, with our own scripts for the force constants and sums", "known_error": "In our tests of r²SCAN on insulators without moments, the highest optical frequency at Γ, without any longitudinal shift, was typically 1.3% from the measured one (91 crystals) and the entropy at 298 K 1.2% (62), with nine in ten within about 6 and 4%, but one soft polar mode was 30% too low."}, "notes": ["The force constants are from frozen waves at 2 distinct wavevectors, on a superlattice that is at least 14 Å across.", "The LO–TO splitting is from Born charges and ε∞ found by perturbation theory with r²SCAN.", "The optical frequencies at Γ are without the shift of the longitudinal modes.", "The sums over the modes are given whether or not the crystal survives to each temperature, and leave out anharmonicity and thermal expansion.", "An instability between the calculated wavevectors could be missed, as could a weak one to a uniform strain.", "The Debye temperature is that of a Debye spectrum with the same mean frequency, and can lie far from the usual one, which rests on the sound waves.", "The dispersion's lines are in the reciprocal axes of the conventional cell, and run from Γ up to the wave that doubles the primitive cell. A point with * is interpolated, which is least sure for the lowest branches, and can make a real mode imaginary. At ζ = 0 the longitudinal modes have their shift for that direction.", "The values leave out spin–orbit coupling.", "The remaining notes are on the crystal's structure and ground state.", "With spin–orbit coupling a gap in r²SCAN+rVV10 is usually too narrow, so it needn't be nearer the real one than the gap without."], "caution": "The crystal's structure or ground state is in some doubt; see the notes after the results.", "structure": {"origin_choice": 2, "cell": {"a": 14.717}, "sites": [["Na", "16c", 0, 0, 0], ["Na", "48f", 0.3963, 0.125, 0.125], ["Sn", "8a", 0.125, 0.125, 0.125], ["Sb", "32e", 0.2366, 0.2366, 0.2366]], "relaxed_in": "r²SCAN+rVV10", "starting_structure": "a measured one from the Crystallography Open Database"}, "values": {"has_imaginary_modes": false, "highest_frequency_cm-1": 204, "optical_frequencies_at_gamma_cm-1": [53, 53, 53, 53, 53, 53, 53, 53, 55, 55, 55, 68, 68, 68, 83, 83, 92, 92, 92, 93, 93, 93, 95, 95, 95, 96, 96, 99, 99, 99, 111, 111, 111, 122, 123, 124, 124, 124, 127, 127, 127, 133, 133, 133, 137, 137, 137, 138, 138, 138, 138, 146, 146, 147, 147, 147, 169, 169, 169, 172, 172, 172, 185, 185, 185, 188, 188, 188, 190, 190, 190, 195, 201, 201, 201], "highest_longitudinal_frequency_at_gamma_cm-1": 204, "frequencies_at_zone_boundary_cm-1": {"X": [32, 32, 43, 43, 53, 53, 54, 54, 55, 55, 68, 68, 71, 71, 71, 71, 76, 76, 80, 80, 88, 88, 89, 89, 93, 93, 94, 94, 95, 95, 101, 101, 102, 102, 115, 115, 116, 116, 118, 118, 122, 122, 130, 130, 133, 133, 135, 135, 136, 136, 137, 137, 138, 138, 144, 144, 144, 144, 166, 166, 168, 168, 168, 168, 179, 179, 181, 181, 189, 189, 190, 190, 197, 197, 198, 198, 198, 198]}, "dispersion_cm-1": {"(ζ, 0, 0)": {"ζ = 0": [0, 0, 0, 53, 53, 53, 53, 53, 53, 53, 54, 55, 55, 55, 68, 68, 68, 83, 83, 92, 92, 92, 93, 93, 93, 95, 95, 95, 96, 96, 99, 99, 99, 111, 111, 114, 122, 123, 124, 124, 124, 127, 127, 127, 133, 133, 133, 137, 137, 137, 138, 139, 139, 139, 146, 146, 147, 147, 166, 169, 169, 169, 172, 172, 172, 185, 185, 188, 188, 188, 190, 190, 190, 192, 195, 201, 201, 204], "ζ = 1/2*": [21, 21, 33, 47, 49, 52, 52, 56, 56, 57, 57, 61, 62, 62, 69, 69, 72, 82, 84, 87, 87, 90, 92, 92, 92, 93, 95, 95, 95, 99, 99, 103, 105, 105, 105, 112, 120, 120, 121, 122, 124, 125, 127, 127, 130, 135, 136, 136, 137, 137, 137, 138, 138, 141, 142, 146, 147, 147, 166, 168, 168, 169, 170, 170, 173, 182, 182, 187, 188, 188, 188, 191, 193, 193, 196, 200, 200, 202], "ζ = 1": [32, 32, 43, 43, 53, 53, 54, 54, 55, 55, 68, 68, 71, 71, 71, 71, 76, 76, 80, 80, 88, 88, 89, 89, 93, 93, 94, 94, 95, 95, 101, 101, 102, 102, 115, 115, 116, 116, 118, 118, 122, 122, 130, 130, 133, 133, 135, 135, 136, 136, 137, 137, 138, 138, 144, 144, 144, 144, 166, 166, 168, 168, 168, 168, 179, 179, 181, 181, 189, 189, 190, 190, 197, 197, 198, 198, 198, 198]}, "(ζ, ζ, 0)": {"ζ = 0": [0, 0, 0, 53, 53, 53, 53, 53, 53, 53, 54, 55, 55, 55, 68, 68, 68, 83, 83, 92, 92, 92, 93, 93, 93, 95, 95, 95, 96, 96, 99, 99, 99, 111, 111, 114, 122, 123, 124, 124, 124, 127, 127, 127, 133, 133, 133, 137, 137, 137, 138, 139, 139, 139, 146, 146, 147, 147, 166, 169, 169, 169, 172, 172, 172, 185, 185, 188, 188, 188, 190, 190, 190, 192, 195, 201, 201, 204], "ζ = 1/2*": [22, 32, 40, 46, 48, 54, 54, 57, 58, 59, 60, 62, 64, 65, 66, 69, 77, 78, 83, 84, 88, 88, 89, 92, 92, 93, 94, 97, 97, 98, 99, 102, 103, 107, 108, 109, 116, 118, 121, 122, 122, 125, 127, 129, 130, 134, 135, 135, 136, 137, 138, 138, 142, 142, 143, 144, 146, 149, 155, 164, 169, 170, 172, 173, 178, 183, 183, 185, 187, 188, 189, 190, 190, 194, 197, 199, 201, 201], "ζ = 1": [32, 32, 43, 43, 53, 53, 54, 54, 55, 55, 68, 68, 71, 71, 71, 71, 76, 76, 80, 80, 88, 88, 89, 89, 93, 93, 94, 94, 95, 95, 101, 101, 102, 102, 115, 115, 116, 116, 118, 118, 122, 122, 130, 130, 133, 133, 135, 135, 136, 136, 137, 137, 138, 138, 144, 144, 144, 144, 166, 166, 168, 168, 168, 168, 179, 179, 181, 181, 189, 189, 190, 190, 197, 197, 198, 198, 198, 198]}, "(ζ, ζ, ζ)": {"ζ = 0": [0, 0, 0, 53, 53, 53, 53, 53, 53, 53, 54, 55, 55, 55, 68, 68, 68, 83, 83, 92, 92, 92, 93, 93, 93, 95, 95, 95, 96, 96, 99, 99, 99, 111, 111, 114, 122, 123, 124, 124, 124, 127, 127, 127, 133, 133, 133, 137, 137, 137, 138, 139, 139, 139, 146, 146, 147, 147, 166, 169, 169, 169, 172, 172, 172, 185, 185, 188, 188, 188, 190, 190, 190, 192, 195, 201, 201, 204], "ζ = 1/4*": [16, 16, 32, 48, 48, 55, 56, 56, 56, 56, 57, 57, 58, 60, 66, 70, 70, 83, 83, 88, 90, 90, 91, 91, 91, 93, 95, 95, 98, 98, 100, 100, 102, 109, 109, 109, 120, 121, 121, 123, 125, 126, 126, 126, 132, 134, 134, 136, 137, 137, 137, 139, 139, 141, 144, 144, 147, 147, 158, 170, 170, 170, 170, 170, 177, 184, 184, 186, 186, 186, 190, 191, 191, 192, 196, 200, 200, 203], "ζ = 1/2*": [25, 25, 41, 41, 48, 57, 58, 58, 59, 59, 61, 62, 62, 64, 68, 68, 72, 80, 85, 85, 88, 88, 90, 90, 91, 91, 94, 94, 102, 102, 102, 102, 104, 106, 106, 107, 116, 116, 116, 122, 123, 126, 131, 131, 131, 131, 132, 135, 136, 136, 137, 141, 141, 142, 144, 144, 147, 147, 154, 169, 169, 170, 172, 172, 178, 182, 182, 185, 188, 188, 189, 189, 191, 191, 199, 200, 200, 201]}}, "density_of_states": {"bin_width_cm-1": 20, "percent_of_modes": [0, 2, 11, 9, 17, 10, 18, 8, 8, 15, 2]}, "mean_frequency_cm-1": 120, "mean_frequency_by_element_cm-1": {"Na": 134, "Sn": 122, "Sb": 90}, "debye_temperature_of_the_mean_frequency_K": 229, "widest_gap_cm-1": 0, "zero_point_energy_meV_per_atom": 22.2, "vibrational_free_energy_meV_per_atom": {"50 K": 21, "100 K": 15, "200 K": -11, "298 K": -49, "600 K": -208, "1000 K": -480}, "vibrational_entropy_J_per_K_mol_atoms": {"50 K": 6.3, "100 K": 17.0, "200 K": 32.0, "298 K": 41.5, "600 K": 58.7, "1000 K": 71.3}, "isochoric_heat_capacity_J_per_K_mol_atoms": {"50 K": 11.1, "100 K": 19.3, "200 K": 23.3, "298 K": 24.2, "600 K": 24.7, "1000 K": 24.9}, "isochoric_specific_heat_at_298_K_J_per_g_K": 0.398, "mean_on_site_force_constant_N_per_m": {"Na": 27, "Sn": 131, "Sb": 70}, "rms_displacement_along_one_axis_at_298_K_Å": {"Na": 0.174, "Sn": 0.125, "Sb": 0.129}, "rms_displacement_along_one_axis_at_0_K_Å": {"Na": 0.079, "Sn": 0.042, "Sb": 0.044}}, "ground_state": {"method": "r²SCAN+rVV10", "program": "dft", "energy_above_hull_meV_per_atom": 0, "magnetic_order": "none"}, "notes_on_the_results": {"notes": ["The zone's boundary is listed only where a wave doubles the cell. The softest mode there has 59% of its kinetic energy on Sb, 26% on Sn and 15% on Na, and moves the atoms mostly across the wavevector. Sn moves furthest.", "The spectrum has no gap wider than 6 cm⁻¹.", "The remaining notes are on the crystal's structure and ground state.", "The ground state's band edges weren't searched for again with spin–orbit coupling, so its gap with that may be too wide.", "In r²SCAN+rVV10, a gap as narrow as this crystal's is often half the real one, or less."]}, "run_times": {"this_property": ["r²SCAN+rVV10 single point, 13 runs: from 12 s (26 atoms, 4×4×4 k-mesh) to 4.2 min (52 atoms, 32 k-points) on 16 vCPUs, summing to 15 min.", "r²SCAN DFPT permittivity and Born charges with their ground state (26 atoms, 4×4×4 k-mesh, further k-points of its own for the field's response): 68 s on 16 vCPUs (AMD EPYC).", "phonopy, phonon spectrum and thermal properties from given force constants (26 atoms): 4 s on 4 vCPUs (AMD EPYC).", "phonopy, phonon density of states from given force constants (26 atoms): 3 s on 4 vCPUs (AMD EPYC).", "phonopy, phonon dispersion from given force constants (26 atoms): 3 s on 4 vCPUs (AMD EPYC).", "Together these used 4.3 vCPU-hours."]}}